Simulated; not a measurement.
{"formula": "SrPt5Ge2", "space_group": "Immm", "property": "orbital make-up of the electronic states", "method": {"name": "r²SCAN, with Löwdin's projections of the states", "program": "our DFT code", "known_error": "In our tests on 61 crystals, our DFT code and VASP agreed within 0.05 eV on a centre and 1 point on a share nine times in ten, but another choice of orbitals often changes a share by 10 to 60% of itself, and typically moves a centre by 0.1 eV, or by 0.3 for an early metal's d and 0.7 for a metal's p."}, "notes": ["Our DFT code projects the states on free atoms' orbitals, made orthogonal by Löwdin's method, and our own script averages over energy, so counts and shares are approximate.", "A shell's centre is the mean energy of the middle 80% of its filled states, over all its element's atoms, and its marks are the means around their 10% and 90% points. Its count includes its share of the bonds, so a formally empty shell has one too.", "Energies are from the Fermi level, and states are counted down to −12 eV, or −17 for Ge 4s and Ge 4p. A shell may have gaps between its marks, so its centre is a mean and needn't be a level. Weight in a distant band can pull a mark far out, and the centre too.", "Densities of states are of both spins, and are converged to about 5%, except beside narrow peaks and in dips. Those at the Fermi level are averaged over about 0.1 eV, so beside a steep edge they take in its tail.", "The rest of the states lies in shells that aren't named, such as most elements' outer s, or in no orbital, as between the atoms. Most metals' empty p shells aren't projected on, so their neighbours' counts and shares take in part of that weight.", "The empty d shell of Sr is projected on for the shares, and not for the counts.", "The d shell of Sr is wide enough to take in part of the neighbours' states, so its weight at the Fermi level can be too high.", "These states are calculated without spin–orbit coupling, which would split Pt 5d."], "structure": {"cell": {"a": 3.992, "b": 7.198, "c": 9.881}, "sites": [["Sr", "2a", 0, 0, 0], ["Pt", "2d", 0.5, 0, 0.5], ["Pt", "8l", 0, 0.1948, 0.3524], ["Ge", "4j", 0.5, 0, 0.2514]], "relaxed_in": "r²SCAN", "starting_structure": "a calculated one from the Alexandria database"}, "values": {"filled_shells": {"Pt 5d": {"electrons_per_atom": 9.1, "centre_eV": -3.57, "lower_mark_eV": -5.9, "upper_mark_eV": -1.6}, "Ge 4s": {"electrons_per_atom": 1.5, "centre_eV": -9.7, "lower_mark_eV": -11.5, "upper_mark_eV": -2.5}, "Ge 4p": {"electrons_per_atom": 2.9, "centre_eV": -4.73, "lower_mark_eV": -7.1, "upper_mark_eV": -0.9}}, "states_at_the_fermi_level_per_eV_per_atom": 0.31, "mean_states_per_eV_per_atom_in_ranges_from_the_fermi_level": {"−1.5 to 0 eV": 0.45, "−0.3 to 0 eV": 0.37, "0 to 0.3 eV": 0.33, "0 to 1.5 eV": 0.42}, "shares_at_the_fermi_level_percent": {"Pt 5d": 48, "Ge 4p": 24, "Sr 4d": 13, "Ge 4s": 2, "the rest": 13}, "states_at_the_fermi_level_per_eV_per_atom_of_its_element": {"Sr 4d": 0.31, "Pt 5d": 0.23, "Ge 4s": 0.03, "Ge 4p": 0.3}}, "ground_state": {"method": "r²SCAN", "program": "our DFT code", "energy_above_hull_meV_per_atom": 6, "magnetic_order": "none"}, "notes_on_the_results": {"notes": ["Within 1.5 eV of the Fermi level the density of states, per eV and atom and averaged over about 0.1 eV, is highest (0.90) at the lower end of that range. Within 1.5 eV of the Fermi level it is lowest (0.30) at +0.10 eV."]}, "run_times": {"this_property": ["Our DFT code, r²SCAN single point with density of states, 2 runs (8 atoms, 10×10×10 k-mesh, 19×19×19 k-mesh for the density of states): 46 to 50 s each on 16 vCPUs (AMD EPYC).", "Of these, the runs added for the analysis of the shells (methods run: r²SCAN) used 12 vCPU-minutes.", "Of these, the runs added for the analysis of the Fermi level (methods run: r²SCAN) used 13 vCPU-minutes.", "A calculation may also rest on runs that weren't added for it."]}}